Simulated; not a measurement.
{"formula": "YMgAu4", "space_group": "C2/m", "property": "orbital make-up of the electronic states", "method": {"name": "r²SCAN, with Löwdin's projections of the states", "program": "our DFT code", "known_error": "In our tests on 61 crystals, our DFT code and VASP agreed within 0.05 eV on a centre and 1 point on a share nine times in ten, but another choice of orbitals often changes a share by 10 to 60% of itself, and typically moves a centre by 0.1 eV, or by 0.3 for an early metal's d and 0.7 for a metal's p."}, "notes": ["Our DFT code projects the states on free atoms' orbitals, made orthogonal by Löwdin's method, and our own script averages over energy, so counts and shares are approximate.", "A shell's centre is the mean energy of the middle 80% of its filled states, over all its element's atoms, and its marks are the means around their 10% and 90% points. Its count includes its share of the bonds, so a formally empty shell has one too.", "Energies are from the Fermi level, and states are counted down to −12 eV, or −17 for Y 4d. A shell may have gaps between its marks, so its centre is a mean and needn't be a level. Weight in a distant band can pull a mark far out, and the centre too.", "Densities of states are of both spins, and are converged to about 5%, except beside narrow peaks and in dips. Those at the Fermi level are averaged over about 0.1 eV, so beside a steep edge they take in its tail.", "The d shell of Y is wide enough to take in part of the neighbours' states, so its weight in the filled states and at the Fermi level can be too high.", "These states are calculated without spin–orbit coupling, which would split Au 5d."], "caution": "Some of these results are doubtful; see the notes after them.", "values": {"filled_shells": {"Y 4d": {"electrons_per_atom": 2.3, "centre_eV": -2.96, "lower_mark_eV": -6.1, "upper_mark_eV": -0.3}, "Au 5d": {"electrons_per_atom": 9.7, "centre_eV": -4.66, "lower_mark_eV": -6.0, "upper_mark_eV": -3.3}}, "states_at_the_fermi_level_per_eV_per_atom": 0.37, "mean_states_per_eV_per_atom_in_ranges_from_the_fermi_level": {"−1.5 to 0 eV": 0.3, "−0.3 to 0 eV": 0.37, "0 to 0.3 eV": 0.37, "0 to 1.5 eV": 0.29}, "shares_at_the_fermi_level_percent": {"Y 4d": 33, "Au 5d": 9, "the rest": 58}, "states_at_the_fermi_level_per_eV_per_atom_of_its_element": {"Y 4d": 0.73, "Au 5d": 0.047}}, "structure": {"cell": {"a": 9.475, "b": 3.7, "c": 7.093, "beta": 110.63}, "sites": [["Y", "2a", 0, 0, 0], ["Mg", "2c", 0, 0, 0.5], ["Au", "4i", 0.3377, 0, 0.1887], ["Au", "4i", 0.3372, 0, 0.6566]], "relaxed_in": "r²SCAN", "starting_structure": "a calculated one from the Alexandria database"}, "ground_state": {"method": "r²SCAN", "program": "our DFT code", "energy_above_hull_meV_per_atom": 29, "magnetic_order": "none"}, "notes_on_the_results": {"notes": ["Within 1.5 eV of the Fermi level the density of states, per eV and atom and averaged over about 0.1 eV, is highest (0.42) at the upper end of that range. Within 1.5 eV of the Fermi level it is lowest (0.15) at +1.10 eV.", "The rest of the states lies in shells that aren't named, such as most elements' outer s, or in no orbital, as between the atoms. At the Fermi level it is so large that the named shells are a poor description. Most metals' empty p shells aren't projected on, so their neighbours' counts and shares take in part of that weight."]}, "run_times": {"this_property": ["Our DFT code, r²SCAN single point with density of states (6 atoms, 600 k-points, 3,610-point k-mesh for the density of states): 33 s on 16 vCPUs (AMD EPYC)."]}}